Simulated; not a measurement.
{"title": "HBr splitting its H–Br bond, from starts over Ga and SbH, on bare GaSb(110) (after 1 HBr)", "sort": "an anion's further protonation", "process": "chemical etching, by neutral molecules or atoms in a vacuum, with no ions, light or solvent", "equation": "*SbH + HBr(g) → Br (on 1 Ga) + *SbH–H", "notation": "A star marks an atom that is bound to the rest of the solid, a dot a dangling bond, and (g) one molecule or atom in the gas. A cation is written with every halogen that touches it, shared ones included, and without its other anions, so that isn't its valence.", "surface": "bare GaSb(110). The surface had already been through *Ga + *Sb + HBr(g) → *Ga–Br + *Sb–H. Each earlier step gave the lowest such product that a search found, whatever its barrier.", "molecules": ["HBr, hydrogen bromide"], "series": [{"series": "A molecule parts over two of the surface's atoms (the etchant: HX; the proton's relay: none; the surface: bare GaSb(110); the earlier steps: 1 × HX on one Sb; the atoms to which its halves are drawn: Ga and SbH)", "what_changes": "the halogen X", "here": "Br"}], "method": {"slab": "The slab was cut from the bulk crystal, with 5 atomic layers and a bare, relaxed back. The lowest 2 are held. For this record DFT relaxed all but the 24 held atoms of the slab's 62 (Ga₃₀Sb₃₀HBr), in a periodic cell of 12.95 by 12.21 Å at 90° (1.58 nm²) that is 27.5 Å high. The cell's sides and the held atoms' places were set beforehand, with our DFT code, another plane-wave PAW code.", "dft": "Plane-wave PAW DFT in VASP 6.6.1, with a cutoff of 500 eV, a 2×2 mesh of k-points shifted from Γ by 0.5 and 0.5 of a step, Gaussian smearing of 0.01 eV and a dipole correction. Each gas is one molecule in a box, at the same cutoff. The PAW datasets are VASP's Br_GW, Ga_d, H_GW and Sb_GW, whose projectors are applied in real space on slabs. Structures were converged on r²SCAN+rVV10's own forces, to 0.045 eV/Å unless a doubt says otherwise, by our optimiser, in which a learned potential only chooses the next point. Each energy is then a single point from a fresh start, with its total moment held at a whole number. Where a closed shell on a slab had orbitals that polarise easily, or a narrow gap, a start with opposed moments was tried too, and a triplet if that won, if the gap was narrow or, in r²SCAN+rVV10, if one atom had filled and empty levels close together. A molecule with a small gap was tried at other total moments. Other methods began from r²SCAN+rVV10's moments, and on a slab kept an open shell's total. The lowest state is given, and that search can miss a lower one. The values in HSE06-D3(BJ), rev-vdW-DF2 and RPBE are such single points on r²SCAN+rVV10's structures, and not those methods' own minima or saddles. RPBE has no dispersion term, so can put a state that dispersion binds, as it does a large adsorbed molecule, far too high. Short launches in RPBE start each run, seed its spins, and print the charges of r²SCAN+rVV10's orbitals, which they then hold still. Their energies and forces, of which VASP can warn, aren't used. HSE06's exact exchange is on VASP's coarser grid (PRECFOCK = Fast), which by an estimate puts about 1% of such cases off by 0.02 to 0.05 eV, or over 10% of a small value.", "search": "Paths were searched with the potential PET-MAD (PET-MAD-S 1.6, learned from r²SCAN without spin), with D3(BJ) added. From 3 choices of reacting atoms it relaxed 98 poses with the bonds half made, tried to climb from 4 of them to saddles, and drove the bonds from 10 other starts, and found 7 paths, repeats included. 5 of the lowest paths were then tried in DFT. The record gives one that runs downhill from the gas if there is one, and otherwise the lowest, preferring those without side reactions. Each saddle has a negative curvature in DFT, and was followed down on both sides. A lower path, or another reaction altogether, may exist. Any barrier between the gas and the path's start wasn't searched for in DFT. Beside those counts, a second search from 23 new starts, with another learned potential, offered DFT two further paths.", "zero_point_terms": "They are harmonic, from the vibrations of 9 atoms at and around the reacting bonds, with all the others held. DFT's are from central differences of 0.03 Å, which soften the turning of an X–H, so that a free H₂'s or HF's reads up to about 200i cm⁻¹. "}, "known_errors": ["This sort of step hasn't been checked against measurements. Where 17 saddles from the same search were set against experiments, mostly for small molecules on silicon and metals, r²SCAN+rVV10's energy from the gas was off by 0.38 eV on average (70% of their mean size), and too low in 16. These checks, and any counts of repeated searches, are from calculations in our DFT code, another code. The quickest 26 of 28 steps that were searched afresh in both codes had the same sort of outcome, though in one a search found only a part of the path. Their r²SCAN+rVV10 barriers and other energies differed by a mean 0.018 eV (under 2%), and by at most 0.05 eV but for two reaction energies (0.13 and 0.28 eV), whose searches probably found different products. The other 2 weren't compared.", "In a random 44 steps with a whole barrier, a harder search from another seed moved that by a mean 0.04 eV (3%), and lowered no highest saddle by over 0.05 eV, but in two it found only a barrier 0.3 or 0.5 eV (5 or 48%) higher. Of eight with a partial or stray path, it lowered one by 1.05 eV (75% of those barriers' mean). Of 11 with no barrier, it gave a saddle in one. ", "Energies are electronic ones, extrapolated to no smearing, with no zero-point, thermal or entropy terms and no spin–orbit coupling. They hold for this slab and coverage, and the slab's size wasn't varied for this case.", "A surface that earlier steps prepared may not be in its lowest form. "], "doubts": ["Some of these results are doubtful; see the notes after them."], "reacting_bonds": {"mechanism_searched": "The molecule's Br is drawn towards Ga, but may end elsewhere. Its H goes to SbH.", "site_and_mechanism": "over two bonded atoms", "bonds_to_form": ["Sb55–H64"], "bonds_to_break": ["Br63–H64"], "pairs_that_the_search_drew_together": ["Ga51–Br63"], "bonds_free_to_break_or_stay": ["Ga51–Sb55"]}, "outcome": "One saddle was found on the path.", "values": [{"quantity": "barrier", "definition": "The energy of the saddle less that of the path's start.", "eV": {"r²SCAN+rVV10": 0.67, "HSE06-D3(BJ)": 0.71, "rev-vdW-DF2": 0.6, "RPBE": 0.58}, "agreement": "The slab's 3 methods with dispersion span 0.11 eV, or 16% of r²SCAN+rVV10's value.", "zero_point_term_to_add_eV": {"r²SCAN+rVV10": -0.05}}, {"quantity": "saddle's energy from the gas", "definition": "The energy of the saddle less that of the reactants apart. It's negative where the saddle lies below the gas's level.", "eV": {"r²SCAN+rVV10": -0.08, "HSE06-D3(BJ)": -0.09, "rev-vdW-DF2": -0.1, "RPBE": 0.4}, "agreement": "The slab's 3 methods with dispersion agree on the sign, and span 0.02 eV. RPBE, without dispersion, has the opposite sign to r²SCAN+rVV10.", "zero_point_term_to_add_eV": {"r²SCAN+rVV10": -0.05}}, {"quantity": "reverse barrier", "definition": "The energy of the saddle less that of the path's end.", "eV": {"r²SCAN+rVV10": 0.57, "HSE06-D3(BJ)": 0.59, "rev-vdW-DF2": 0.5, "RPBE": 0.53}, "agreement": "The slab's 3 methods with dispersion span 0.09 eV, or 16% of r²SCAN+rVV10's value.", "zero_point_term_to_add_eV": {"r²SCAN+rVV10": -0.07}}, {"quantity": "adsorption energy", "definition": "The energy of the path's start less that of the reactants apart. It's negative where the gas binds, before it reacts. Only places near the reacting sites were searched.", "eV": {"r²SCAN+rVV10": -0.75, "HSE06-D3(BJ)": -0.81, "rev-vdW-DF2": -0.7, "RPBE": -0.18}, "agreement": "The slab's 3 methods with dispersion agree on the sign, and span 0.11 eV, or 15% of r²SCAN+rVV10's value. RPBE, without dispersion, has the same sign as r²SCAN+rVV10.", "zero_point_term_to_add_eV": {"r²SCAN+rVV10": 0.0}}, {"quantity": "reaction energy", "definition": "The energy of the path's end less that of the reactants apart. It's negative where the step releases energy. The product is the minimum in which this path ends, and may not be the lowest.", "eV": {"r²SCAN+rVV10": -0.65, "HSE06-D3(BJ)": -0.69, "rev-vdW-DF2": -0.6, "RPBE": -0.13}, "agreement": "The slab's 3 methods with dispersion agree on the sign, and span 0.09 eV, or 14% of r²SCAN+rVV10's value. RPBE, without dispersion, has the same sign as r²SCAN+rVV10.", "zero_point_term_to_add_eV": {"r²SCAN+rVV10": 0.02}}], "rate_constants": {"about": "log₁₀ of rates in s⁻¹ over one saddle at one site, by harmonic transition-state theory. Each takes its method's energies, and r²SCAN+rVV10's quantum vibrations of the atoms that the zero-point terms cover, with those under 50 cm⁻¹ raised to that. The spread is that of the methods with dispersion. It isn't the whole error, since tunnelling, other paths, anharmonic motion and the other atoms' entropy are left out. None is given where a barrier is too low for the theory, or from a molecule that the method binds by under 3kT. They haven't been checked against measurements, and aren't rates of growth or etching.", "tables": [{"of": "From the gas over the saddle. It's for a free site and an ideal gas at 1 Torr, and holds while adsorbed molecules mostly desorb again. None is given where they would mostly fill the site.", "rates": [{"celsius": 250, "log10_per_second": {"r²SCAN+rVV10": 3.9, "HSE06-D3(BJ)": 4.0, "rev-vdW-DF2": 4.1, "RPBE": -0.8}, "spread_in_decades": 0.2}, {"celsius": 600, "log10_per_second": {"r²SCAN+rVV10": 3.6, "HSE06-D3(BJ)": 3.7, "rev-vdW-DF2": 3.7, "RPBE": 0.8}, "spread_in_decades": 0.1}]}, {"of": "From the path's start over the saddle. The molecule can desorb instead, so this doesn't rank gases by how readily they react.", "rates": [{"celsius": 25, "log10_per_second": {"r²SCAN+rVV10": 2.2, "HSE06-D3(BJ)": 1.4, "rev-vdW-DF2": 3.4, "RPBE": 3.6}, "spread_in_decades": 2.0}, {"celsius": 250, "log10_per_second": {"r²SCAN+rVV10": 6.9, "HSE06-D3(BJ)": 6.4, "rev-vdW-DF2": 7.5, "RPBE": 7.7}, "spread_in_decades": 1.1}, {"celsius": 600, "log10_per_second": {"r²SCAN+rVV10": 9.4, "HSE06-D3(BJ)": 9.1, "rev-vdW-DF2": 9.8, "RPBE": null}, "spread_in_decades": 0.7}]}, {"of": "Backwards from the path's end over the saddle.", "rates": [{"celsius": 25, "log10_per_second": {"r²SCAN+rVV10": 4.0, "HSE06-D3(BJ)": 3.7, "rev-vdW-DF2": 5.2, "RPBE": 4.6}, "spread_in_decades": 1.5}, {"celsius": 250, "log10_per_second": {"r²SCAN+rVV10": 7.8, "HSE06-D3(BJ)": 7.5, "rev-vdW-DF2": 8.4, "RPBE": 8.1}, "spread_in_decades": 0.9}, {"celsius": 600, "log10_per_second": {"r²SCAN+rVV10": 9.8, "HSE06-D3(BJ)": 9.7, "rev-vdW-DF2": 10.2, "RPBE": 10.0}, "spread_in_decades": 0.5}]}]}, "notes": ["A separate search over sites and conformers found no product of this equation alone that lies more than 0.05 eV below this path's."], "states": {"about": "All of these are r²SCAN+rVV10's, unless a key names another method. An atom's number is its place in the cell, and a bonded neighbour is any atom within about 1.3 times the sum of the covalent radii, which at a saddle can be a mere contact. Energies count from the surface before the step, with any arriving gas far away. An imaginary wavenumber is from DFT's curvature along a direction that the optimiser's model gave, so its size is roughly a lower limit. Stiff vibrations are the harmonic ones above 1300 cm⁻¹, of the atoms around the reacting bonds alone. A slab's gap and edges are those of the whole thin slab at its k-points, surface states and underside included, so they aren't the material's own. Those points omit Γ, so they can overstate even the slab's gap, and serve only to compare states. Where a molecule has no bound empty level, its LUMO is a state of its box. The dipole is the whole cell's, and is positive where its positive end is on top. Bader's charges are from VASP's smooth valence density, in basins that critic2 found, and in tests lay up to 0.23 e from those of our DFT code (about 6% of Si's, and 10% of H's). ", "in_order": [{"state": "the surface before the step", "is": "a minimum", "lengths_Å": {"Ga51–Sb55": 2.64}, "stiff_vibrations_per_cm": [1946], "bonded_neighbours_Å": {"Ga51": "Sb57 2.59, Sb45 2.60, Sb55 2.64", "Sb55": "H62 1.71, Ga51 2.64, Ga40 2.66, Ga49 2.73"}, "bader_charges_e": {"Ga51": 0.33, "Sb55": 0.02}, "gap_eV": {"r²SCAN+rVV10": 1.31, "HSE06-D3(BJ)": 1.66}, "band_edges_from_the_vacuum_eV": {"r²SCAN+rVV10": {"highest_filled": -5.32, "lowest_empty": -4.0}, "HSE06-D3(BJ)": {"highest_filled": -5.46, "lowest_empty": -3.8}}, "dipole_e_Å": -0.18}, {"state": "the arriving gas", "is": "a molecule of HBr", "lengths_Å": {"Br63–H64": 1.42}, "stiff_vibrations_per_cm": [2650], "bonded_neighbours_Å": {"Br63": "H64 1.42", "H64": "Br63 1.42"}, "bader_charges_e": {"Br63": -0.13, "H64": 0.13}, "homo_lumo_gap_eV": {"r²SCAN+rVV10": 6.77, "HSE06-D3(BJ)": 7.31}}, {"state": "the path's start", "is": "a minimum", "energy_eV": -0.75, "lengths_Å": {"Sb55–H64": 3.42, "Br63–H64": 1.63, "Ga51–Br63": 2.61, "Ga51–Sb55": 2.66}, "stiff_vibrations_per_cm": [1947], "bonded_neighbours_Å": {"Ga51": "Br63 2.61, Sb57 2.63, Sb45 2.63, Sb55 2.66", "Sb55": "H62 1.71, Ga40 2.62, Ga51 2.66, Ga49 2.66", "Br63": "H64 1.63, Ga51 2.61", "H64": "Br63 1.63, Br61 1.82"}, "bader_charges_e": {"Ga51": 0.48, "Sb55": 0.02, "Br63": -0.37, "H64": 0.28, "sum over the atoms from the gas": -0.09}, "gap_eV": {"r²SCAN+rVV10": 1.33, "HSE06-D3(BJ)": 1.67}, "dipole_e_Å": -0.04, "other_bonds_since_the_reactants": "Br61–H64 formed"}, {"state": "the saddle", "is": "a saddle", "energy_eV": -0.08, "lengths_Å": {"Sb55–H64": 1.98, "Br63–H64": 1.8, "Ga51–Br63": 2.54, "Ga51–Sb55": 2.9}, "angles_deg": {"Br63–H64–Sb55": 172, "Ga51–Sb55–H64": 46}, "imaginary_wavenumber_per_cm": 399, "stiff_vibrations_per_cm": [1948], "bonded_neighbours_Å": {"Ga51": "Br63 2.54, Sb57 2.59, Sb45 2.61, Sb55 2.90", "Sb55": "H62 1.71, H64 1.98, Ga40 2.71, Ga49 2.73, Ga51 2.90", "Br63": "H64 1.80, Ga51 2.54", "H64": "Br63 1.80, Sb55 1.98"}, "bader_charges_e": {"Ga51": 0.52, "Sb55": 0.09, "Br63": -0.4, "H64": 0.01, "sum over the atoms from the gas": -0.39}, "gap_eV": {"r²SCAN+rVV10": 1.32, "HSE06-D3(BJ)": 1.65}, "dipole_e_Å": -0.27}, {"state": "the path's end", "is": "a minimum", "energy_eV": -0.65, "lengths_Å": {"Sb55–H64": 1.75, "Br63–H64": 3.12, "Ga51–Br63": 2.32, "Ga51–Sb55": 3.64}, "stiff_vibrations_per_cm": [1735, 1960], "bonded_neighbours_Å": {"Ga51": "H64 1.94, Br63 2.32, Sb57 2.60, Sb45 2.62", "Sb55": "H62 1.71, H64 1.75, Ga40 2.66, Ga49 2.73", "Br63": "Ga51 2.32", "H64": "Sb55 1.75, Ga51 1.94"}, "bader_charges_e": {"Ga51": 0.65, "Sb55": 0.44, "Br63": -0.53, "H64": -0.33, "sum over the atoms from the gas": -0.85}, "gap_eV": {"r²SCAN+rVV10": 1.3, "HSE06-D3(BJ)": 1.64}, "dipole_e_Å": -0.33, "other_bonds_since_the_reactants": "Ga51–H64 formed"}]}, "structures": {"about": "Positions in Å of the reacting groups and the atoms that hold them, with the vacuum along +z. The minima and saddles are r²SCAN+rVV10's. The slab is periodic in its plane, so two bonded atoms may be printed a cell apart.", "the path's start": "Ga40 6.48 6.19 12.62; Sb45 8.63 1.47 12.75; Ga49 4.19 3.18 14.78; Ga51 8.76 3.23 14.70; Sb55 6.46 4.56 14.67; Sb57 10.81 4.78 15.25; Br61 4.74 1.85 16.84; H62 6.49 5.57 16.05; Br63 8.19 1.87 16.85; H64 6.57 1.87 16.78", "the saddle": "Ga40 6.51 6.11 12.66; Sb45 8.61 1.46 12.70; Ga49 4.02 3.08 14.90; Ga51 8.99 3.18 14.62; Sb55 6.39 4.44 14.80; Sb57 10.84 4.89 15.22; Br61 4.23 1.72 16.81; H62 6.50 5.55 16.10; Br63 8.39 1.90 16.73; H64 7.32 3.04 15.85", "the path's end": "Ga40 6.47 6.20 12.62; Sb45 8.63 1.46 12.73; Ga49 3.96 2.97 14.90; Ga51 9.24 2.83 14.88; Sb55 6.10 4.66 14.75; Sb57 10.85 4.84 15.24; Br61 4.30 1.69 16.83; H62 6.20 5.70 16.10; Br63 8.77 1.63 16.81; H64 7.66 3.95 15.05"}, "notes_on_the_results": {"doubts": ["One of the potential's lowest adsorbed complexes reacted as DFT relaxed it, by this step or another, so there may be a way with no barrier."]}, "run_times": ["search for the lowest product with the learned potential PET-MAD and D3(BJ), 2 runs (62 to 64 atoms): 121 to 180 s each on 16 vCPUs (AMD EPYC).", "r²SCAN+rVV10 relaxation in VASP, with the learned potential PET-MAD choosing the steps, 8 runs (60 to 64 atoms): 714 to 6,633 s each on 32 vCPUs (AMD EPYC, Intel Xeon).", "r²SCAN+rVV10 single point in VASP, after a rough start in RPBE, 11 runs (60 to 64 atoms): 1,400 to 2,802 s each on 32 vCPUs (AMD EPYC, Intel Xeon).", "r²SCAN+rVV10 relaxation of a molecule in VASP, with the learned potential PET-MAD choosing the steps (2 atoms): 61 s on 8 vCPUs (AMD EPYC).", "r²SCAN+rVV10 single point of a molecule in VASP, after a rough start in RPBE (2 atoms): 95 s on 8 vCPUs (AMD EPYC).", "relaxations with the learned potential PET-MAD and D3(BJ) (62 atoms): 76 s on 8 vCPUs (AMD EPYC).", "search for the step's paths with the learned potential PET-MAD and D3(BJ) (64 atoms): 1,277 s on 16 vCPUs (AMD EPYC).", "starts for a second search with the learned potential PET-MAD and D3(BJ) (64 atoms): 76 s on 8 vCPUs (Intel Xeon).", "searches for saddles and their ends with a learned potential, and not DFT (64 atoms): 103 s on one shared H100.", "single points on a second search's paths with the learned potential PET-MAD and D3(BJ) (64 atoms): 23 s on 4 vCPUs (AMD EPYC).", "r²SCAN+rVV10 search for saddles and their ends in VASP, with the learned potential PET-MAD choosing the steps (64 atoms): 13,048 s on 32 vCPUs (Intel Xeon).", "rev-vdW-DF2 single point of a molecule in VASP, after a rough start in RPBE (2 atoms): 32 s on 8 vCPUs (AMD EPYC).", "RPBE single point of a molecule in VASP, after a rough start in RPBE (2 atoms): 15 s on 8 vCPUs (AMD EPYC).", "HSE06-D3(BJ) single point of a molecule in VASP, after a rough start in RPBE (2 atoms): 23 s on 8 vCPUs (AMD EPYC).", "rev-vdW-DF2 single point in VASP, after a rough start in RPBE, 4 runs (62 to 64 atoms): 831 to 1,321 s each on 32 vCPUs (AMD EPYC).", "RPBE single point in VASP, after a rough start in RPBE, 4 runs (62 to 64 atoms): 602 to 852 s each on 32 vCPUs (AMD EPYC, Intel Xeon).", "HSE06-D3(BJ) single point in VASP, after a rough start in RPBE, 4 runs (62 to 64 atoms): 12,372 to 16,958 s each on 32 vCPUs (AMD EPYC).", "r²SCAN+rVV10 force constants by finite differences in VASP, 4 runs (62 to 64 atoms): 9,335 to 12,732 s each on 32 vCPUs (AMD EPYC, Intel Xeon).", "r²SCAN+rVV10 force constants by finite differences in VASP (2 atoms): 238 s on 8 vCPUs (AMD EPYC)."]}